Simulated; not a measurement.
{"title": "Selective deposition: a molecule's loss from a full layer of Et₂S₂ [diethyl disulfide] on bare TiN(100), by heat", "notation": "A star marks what is bound to the surface. Where an atom or a bond is called the face's, it may be the layer's.", "scope": "Only a few sorts of loss were searched, and “the by-product” is whatever leaves the layer. The molecule's going back as it came isn't among them. What a scission leaves on the metal wasn't followed further. No other isomer of what leaves was searched.", "series": [{"series": "Selective deposition: a molecule's loss from a layer of Et₂S₂ [diethyl disulfide] on each surface, by heat", "what_changes": "the surface"}, {"series": "Selective deposition: a molecule's loss from a layer of each inhibitor on bare TiN(100), by heat", "what_changes": "the inhibitor"}], "method": {"slab": "The slab was cut from the bulk crystal, with 4 atomic layers. The lowest 2 are held at the bulk's places. Its pattern was then repeated in a wider cell. It carries a layer of C₂H₅S from Et₂S₂, held by S–Ti bonds (Et₂S₂ → 2 C₂H₅S*), with 5 in the cell, or 2.8 per nm². Learned potentials proposed that packing, and it's full by our own criterion. For each sort of loss up to three molecules were tried, from the half that the potential finds better held (or the nearest pairs, for a disulfide), and the easiest is given. A weaker one may go sooner, and the last ones later. For this record DFT relaxed all but the 80 held atoms of the slab's 240 (Ti₈₀C₂₀H₅₀N₈₀S₁₀), in a periodic cell of 13.36 by 13.36 Å at 90° (1.78 nm²) that is 27.5 Å high.", "dft": "Plane-wave PAW DFT, with a cutoff of 510 eV (around which the plane waves fade out), a 2×2 mesh of k-points shifted from Γ by 0.5 and 0.5 of a step, Gaussian smearing of 0.2 eV and a dipole correction. Each gas is one molecule in a box, at the same cutoff. Structures were converged on r²SCAN+rVV10's own forces, to 0.03 eV/Å unless a doubt says otherwise, by our optimiser, in which a learned potential only chooses the next point. Each energy is then a single point with a search for lower electronic states, magnetic ones included. The values in optB88-vdW, rev-vdW-DF2 and RPBE are such single points on r²SCAN+rVV10's structures, and not those methods' own minima or saddles. RPBE has no dispersion term, so can put a state that dispersion binds, as it does a large adsorbed molecule, far too high.", "search_for_reactions": "The sorts of reaction were chosen by rule, from the molecule's groups and the face's sites. Each was searched with the potential PET-MAD (PET-MAD-S 1.6, learned from r²SCAN without spin), with D3(BJ) added, from many conformers at a few sites of each kind, by climbing from half-made bonds and by driving them. DFT followed the likeliest paths of the likeliest sorts, going by their tops and by how firmly their products are held. A product is its own path's, and a lower one may lie at another site. A saddle has a negative curvature in DFT, and was followed down on both sides. No barrier was searched for between the layer and a path's own start. A lower path, or another reaction altogether, may exist.", "warnings": "The optimiser's points go through the program's interface for dynamics, which can warn of a trajectory's energy whenever the search jumps to an unrelated structure. A real change of electronic state at a given structure shows against its single point, and is then listed as a doubt.", "states": "All of these are r²SCAN+rVV10's, unless a key names another method. An atom's number is its place in the cell, and a bonded neighbour is any atom within about 1.3 times the sum of the covalent radii, which at a saddle can be a mere contact. Energies count from the surface before the step, with any arriving gas far away. An imaginary wavenumber is from DFT's curvature along a direction that the optimiser's model gave, so its size is a lower limit. Atoms' moments are Hirshfeld's. Where a molecule has no bound empty level, its LUMO is a state of its box. The dipole is the whole cell's, and is positive where its positive end is on top. Lists of vibrations hold the other atoms still, and so can give a smaller imaginary one. Positions are those of the molecule and the atoms that hold it, with the vacuum along +z."}, "known_errors": ["This method's transition states missed our check against measurements: r²SCAN+rVV10 put 18 of 19, mostly of small molecules on silicon and metals, lower against the gas than experiments do, and was off by 0.38 eV on average (76% of their mean size, or 3.7 decades in a rate at 250 °C), and rev-vdW-DF2 by 0.30 eV (59%). A second check judged r²SCAN+rVV10's mean errors by pass marks that we fixed beforehand. Its measurements are mostly of small molecules, and its desorptions mostly of weakly bound ones, near 200 K. The 55 free-energy barriers to desorption from metals were 22% off, mostly too high, which passes, but is no better than guessing one value for all (rev-vdW-DF2 was 30% off, mostly too low, and misses). Without Au and Ag r²SCAN+rVV10's error is 32%, which would miss. The 31 on bare oxides and graphite were 18% off, which passes (rev-vdW-DF2 was 29% off, and misses). The 20 prefactors of desorption were 1.5 decades off, mostly too high, which only just passes, but is no better than guessing one value for all. The 16 free-energy barriers to a first reaction on metals were 26% off, mostly too low, which misses (rev-vdW-DF2 was 26% off, mostly too low, and misses). The 14 free-energy barriers to a layer's decomposition on metals were 51% off, mostly too high, which misses, and is no better than guessing one value for all (rev-vdW-DF2 was 50% off, and misses). The worst was four times too high, in a perfect layer that left its fragments no free site, and 3 more layers gave no value. The 10 chances that a precursor reacts at a collision were 4.2 decades off, too high in 8, which misses, and is no better than guessing one value for all (rev-vdW-DF2 was 4.0 decades off, too high in 8, and misses). About half of those references are our estimates from the dose that saturates a face, whereas the calculation is for its best site. The 12 chances that H₂ or CH₄ reacts at a collision with a metal were 1.6 decades off, too high in 12, which passes (rev-vdW-DF2 was 1.0 decades off, too high in 10, and passes). The 43 full layers' densities were 27% off, which misses. On metals the outcome was right for 42 of 43 molecules that react on heating, and 18 of 27 that leave whole, which misses. Another 5 of its slowest cases hadn't ended. No rate was checked for a precursor of Mo, Ru or Hf, on a native oxide, or for any precursor on a layer.", "Outside the rates, energies are electronic ones, extrapolated to no smearing, with no zero-point, thermal or entropy terms and no spin–orbit coupling. They hold for this slab and coverage, and the slab's size wasn't varied for this case.", "The layer is one small, perfect patch, and its neighbours' rearranging adds noise to every energy. A molecule beside a gap, a step or an earlier loss may go much sooner. One that has made further bonds to the face or to its neighbours, which this layer leaves out, may go much later.", "These are calculated steps on ideal slabs, and no forecast of whether or where a film grows, even where the methods agree. A rule that we built on such steps called 22 of 50 published cases of selective deposition rightly (44%), where always saying “no selectivity” gets 25."], "doubts": ["Some of these results are doubtful; see the notes after them."], "reactions": [{"sort": "loss of an alkene", "equation": "C₂H₅S* → C₂H₄ + SH*", "reacting_bonds": {"where_the_path's_search_began": "with a hydrogen going to an S atom bonded to one C and two Ti, for the first molecule that was tried", "bonds_to_form": ["H180–S179"], "bonds_to_break": ["S179–C178", "C177–H180"]}, "outcome": "Two saddles were found on the path.", "values": [{"quantity": "energy of the highest saddle, from the surface before it", "eV": {"r²SCAN+rVV10": 2.13, "optB88-vdW": 2.01, "rev-vdW-DF2": 2.05, "RPBE": 1.83}, "agreement": "The slab's 3 methods with dispersion agree on the sign, and span 0.12 eV, or 6% of r²SCAN+rVV10's value. RPBE, without dispersion, has the same sign as r²SCAN+rVV10."}, {"quantity": "reaction energy with all the products on the surface, from the surface before it", "eV": {"r²SCAN+rVV10": 1.11, "optB88-vdW": 0.96, "rev-vdW-DF2": 1.02, "RPBE": 0.76}, "agreement": "The slab's 3 methods with dispersion agree on the sign, and span 0.15 eV, or 14% of r²SCAN+rVV10's value. RPBE, without dispersion, has the same sign as r²SCAN+rVV10."}, {"quantity": "reaction energy with the by-product in the gas, from the surface before it", "eV": {"r²SCAN+rVV10": 1.46, "optB88-vdW": 1.39, "rev-vdW-DF2": 1.34, "RPBE": 0.58}, "agreement": "The slab's 3 methods with dispersion agree on the sign, and span 0.12 eV, or 8% of r²SCAN+rVV10's value. RPBE, without dispersion, has the same sign as r²SCAN+rVV10."}, {"quantity": "desorption energy of the by-product, which includes the surface's relaxation afterwards, with no barrier searched for"}], "states": [{"state": "the path's start", "is": "a minimum", "energy_eV": 0.0, "lengths_Å": {"H180–S179": 3.04, "S179–C178": 1.83, "C177–H180": 1.09}}, {"state": "saddle 1", "is": "a saddle", "energy_eV": 1.68, "lengths_Å": {"H180–S179": 3.3, "S179–C178": 2.91, "C177–H180": 1.09}, "angles_deg": {"C178–S179–H180": 40, "C177–H180–S179": 85}, "imaginary_wavenumber_per_cm": 133, "bonded_neighbours_Å": {"C177": "H182 1.09, H180 1.09, H181 1.10, C178 1.48", "C178": "H184 1.08, H183 1.08, C177 1.48", "S179": "Ti136 2.36, Ti137 2.39", "H180": "C177 1.09"}, "bader_charges_e": {"C177": 0.05, "C178": -0.06, "S179": -0.83, "H180": 0.01}, "moments_muB": {"cell": -1.04, "C177": -0.05, "C178": -0.6, "S179": 0.02, "H180": -0.02}, "work_function_eV": 3.77, "dipole_e_Å": -1.2}, {"state": "intermediate 1", "is": "a minimum", "energy_eV": 1.64, "lengths_Å": {"H180–S179": 3.09, "S179–C178": 3.55, "C177–H180": 1.1}}, {"state": "saddle 2", "is": "a saddle", "energy_eV": 2.13, "lengths_Å": {"S179–C178": 3.9, "C177–H180": 1.25}, "angles_deg": {"C178–S179–H180": 12, "C177–H180–S179": 165}, "imaginary_wavenumber_per_cm": 1308, "bonded_neighbours_Å": {"C177": "H181 1.09, H182 1.09, H180 1.25, C178 1.40", "C178": "H184 1.08, H183 1.09, C177 1.40", "S179": "Ti136 2.42, Ti137 2.43", "H180": "C177 1.25"}, "bader_charges_e": {"C177": -0.08, "C178": -0.07, "S179": -0.79, "H180": 0.17}, "moments_muB": {"cell": -0.64, "C177": 0.0, "C178": -0.38, "S179": 0.09, "H180": -0.03}, "work_function_eV": 3.66, "dipole_e_Å": -1.09}, {"state": "the path's end", "is": "a minimum", "energy_eV": 1.11, "lengths_Å": {"H180–S179": 1.35, "S179–C178": 3.86, "C177–H180": 2.69}, "bonded_neighbours_Å": {"C177": "H181 1.08, H182 1.08, C178 1.33", "C178": "H184 1.09, H183 1.09, C177 1.33", "S179": "H180 1.35, Ti136 2.51, Ti137 2.52", "H180": "S179 1.35"}, "bader_charges_e": {"C177": -0.04, "C178": -0.06, "S179": -0.49, "H180": -0.01}, "work_function_eV": 3.69, "dipole_e_Å": -1.11}, {"state": "the surface after the step", "is": "a minimum", "lengths_Å": {"H180–S179": 1.35}, "bonded_neighbours_Å": {"S179": "H180 1.35, Ti136 2.52, Ti137 2.52", "H180": "S179 1.35"}, "bader_charges_e": {"S179": -0.46, "H180": -0.04}, "work_function_eV": 3.69, "dipole_e_Å": -1.11}, {"state": "the leaving gas", "is": "a molecule of C₂H₄", "bonded_neighbours_Å": {"C177": "H181 1.08, H182 1.08, C178 1.32", "C178": "H183 1.08, H184 1.08, C177 1.32"}, "bader_charges_e": {"C177": -0.03, "C178": -0.03}, "homo_lumo_gap_eV": {"r²SCAN+rVV10": 6.24}}], "vibrations_at_its_top": {"method": "r²SCAN+rVV10, harmonic, with imaginary wavenumbers written as negative", "moving_atoms": "C2H5S", "zero_point_energy_less_the_reactants_eV": -0.25, "wavenumbers_per_cm": [3215, 3131, 3107, 3052, 1537, 1452, 1385, 1308, 1209, 1206, 961, 829, 777, 621, 457, 308, 252, 224, 170, 128, 110, 83, 67, -1296]}, "positions_Å": {"saddle 2": "Ti136 6.69 6.64 12.74; Ti137 9.33 8.00 12.74; C177 6.90 8.64 16.88; C178 7.27 9.98 17.02; S179 8.15 7.04 14.63; H180 7.48 8.15 15.88; H181 5.87 8.44 16.57; H182 7.25 7.94 17.64; H183 6.77 10.77 16.47; H184 8.16 10.25 17.58", "the surface after the step": "Ti136 6.67 6.64 12.64; Ti137 9.35 8.02 12.65; S179 8.16 7.01 14.64; H180 7.62 8.05 15.30"}}, {"sort": "S–C scission", "equation": "C₂H₅S* → C₂H₅* + S*", "reacting_bonds": {"where_the_path's_search_began": "with the C brought to a Ti atom bonded to five N and two S, for the third molecule that was tried", "bonds_to_break": ["S211–C210"], "pairs_that_the_search_drew_together": ["C210–Ti127"]}, "outcome": "One saddle was found on the path.", "values": [{"quantity": "energy of the highest saddle, from the surface before it", "eV": {"optB88-vdW": 1.9, "rev-vdW-DF2": 1.94, "RPBE": 2.18}}, {"quantity": "reaction energy with all the products on the surface, from the surface before it", "eV": {"r²SCAN+rVV10": 1.3, "optB88-vdW": 1.41, "rev-vdW-DF2": 1.51, "RPBE": 1.69}, "agreement": "The slab's 3 methods with dispersion agree on the sign, and span 0.21 eV, or 16% of r²SCAN+rVV10's value. RPBE, without dispersion, has the same sign as r²SCAN+rVV10."}], "states": [{"state": "the saddle", "is": "a saddle", "lengths_Å": {"S211–C210": 2.47, "C210–Ti127": 2.83}, "imaginary_wavenumber_per_cm": 371, "bonded_neighbours_Å": {"Ti127": "N150 2.17, N145 2.17, N144 2.24, N149 2.25, S211 2.45, S217 2.60", "C210": "H215 1.09, H216 1.11, C209 1.50, Ti133 2.64", "S211": "Ti139 2.38, Ti127 2.45"}, "bader_charges_e": {"Ti127": 1.89, "C210": -0.18, "S211": -0.78}, "work_function_eV": 3.7, "dipole_e_Å": -1.13, "other_bonds_since_the_reactants": "Ti133–C210 formed"}, {"state": "the path's end", "is": "a minimum", "energy_eV": 1.3, "lengths_Å": {"S211–C210": 3.54, "C210–Ti127": 3.38}, "bonded_neighbours_Å": {"Ti127": "N145 2.17, N144 2.19, N149 2.21, N150 2.22, N107 2.59, S211 2.44, S217 2.57", "C210": "H216 1.09, H215 1.11, C209 1.51, Ti133 2.08", "S211": "Ti139 2.35, Ti127 2.44"}, "bader_charges_e": {"Ti127": 1.92, "C210": -0.4, "S211": -0.91}, "work_function_eV": 3.77, "dipole_e_Å": -1.21, "other_bonds_since_the_reactants": "Ti133–C210 formed"}]}], "notes_on_the_results": {"doubts": ["The layer is crowded, in that its weakest molecule gains 0.5 eV less than a lone one in r²SCAN+rVV10. Any one molecule's loss can relieve that, so a fast loss may only thin the layer.", "In C₂H₅S* → C₂H₅* + S* nothing was followed to the gas. Its products lie where the path ended, which may be far above their lowest places. So the molecule may decompose nearly as fast as it crosses that top."]}, "run_times": ["r²SCAN+rVV10 relaxation, with the learned potential PET-MAD choosing the steps, 2 runs (234 to 240 atoms): 225 to 621 s each on 16 vCPUs (AMD EPYC, Intel Xeon).", "r²SCAN+rVV10 single point, with a search for lower electronic states, 8 runs (234 to 240 atoms): 1,136 to 3,018 s each on 16 vCPUs (AMD EPYC, Intel Xeon).", "search for the step's paths with the learned potential PET-MAD and D3(BJ), 2 runs (240 atoms): 7,374 to 11,455 s each on 32 vCPUs (AMD EPYC).", "r²SCAN+rVV10 search for saddles and their ends in the DFT code, with the learned potential PET-MAD choosing the steps, 2 runs (240 atoms): 14,238 to 16,100 s each on 16 vCPUs (Intel Xeon).", "rev-vdW-DF2 single point, with a search for lower electronic states (240 atoms): 739 s on 16 vCPUs (Intel Xeon).", "optB88-vdW single point, with a search for lower electronic states (240 atoms): 961 s on 16 vCPUs (Intel Xeon).", "RPBE single point, with a search for lower electronic states (240 atoms): 1,005 s on 16 vCPUs (Intel Xeon).", "rev-vdW-DF2 single points on 2 structures in the DFT code, with a search for lower electronic states (240 atoms): 992 s on 16 vCPUs (AMD EPYC).", "optB88-vdW single points on 2 structures in the DFT code, with a search for lower electronic states (240 atoms): 1,889 s on 16 vCPUs (Intel Xeon).", "RPBE single points on 2 structures in the DFT code, with a search for lower electronic states (240 atoms): 1,779 s on 16 vCPUs (Intel Xeon).", "r²SCAN+rVV10 search for saddles and their ends in the DFT code, with the learned potential PET-MAD choosing the steps (240 atoms): 18,639 s on 32 vCPUs (AMD EPYC).", "r²SCAN+rVV10 single point, with a search for lower electronic states, 5 runs (240 atoms): 412 to 659 s each on 32 vCPUs (AMD EPYC, Intel Xeon).", "r²SCAN+rVV10 relaxation of a molecule in the DFT code, with the learned potential PET-MAD choosing the steps (6 atoms): 17 s on 8 vCPUs (AMD EPYC).", "r²SCAN+rVV10 single point of a molecule in the DFT code, with a search for lower electronic states (6 atoms): 33 s on 8 vCPUs (AMD EPYC).", "rev-vdW-DF2 single point of a molecule in the DFT code, with a search for lower electronic states (6 atoms): 22 s on 8 vCPUs (AMD EPYC).", "optB88-vdW single point of a molecule in the DFT code, with a search for lower electronic states (6 atoms): 22 s on 8 vCPUs (AMD EPYC).", "RPBE single point of a molecule in the DFT code, with a search for lower electronic states (6 atoms): 13 s on 8 vCPUs (AMD EPYC).", "rev-vdW-DF2 single points on 4 structures in the DFT code, with a search for lower electronic states (240 atoms): 1,103 s on 32 vCPUs (AMD EPYC).", "optB88-vdW single points on 4 structures in the DFT code, with a search for lower electronic states (240 atoms): 1,532 s on 32 vCPUs (AMD EPYC).", "RPBE single points on 4 structures in the DFT code, with a search for lower electronic states (240 atoms): 950 s on 32 vCPUs (AMD EPYC).", "r²SCAN+rVV10 force constants by finite differences in the DFT code, 3 runs (240 atoms): 6,472 to 9,444 s each on 16 vCPUs (Intel Xeon).", "r²SCAN+rVV10 force constants by finite differences in the DFT code (240 atoms): 5,050 s on 32 vCPUs (Intel Xeon)."]}